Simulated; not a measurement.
{"formula": "AuGeP", "space_group": "R3m", "property": "spin–orbit splittings at the band edges", "method": {"name": "r²SCAN with spin–orbit coupling", "program": "dft", "known_error": "In our tests on 11 semiconductors with no atom heavier than tellurium, r²SCAN's split-off energies were typically 5% under the measured ones (in Carrier and Wei, arXiv:cond-mat/0403409), while its gaps are usually too narrow, and its spin splittings have had only one test against measurement (Sakano et al., arXiv:1205.3005)."}, "notes": ["The bands, and so the gap, were made self-consistent with spin–orbit coupling, with no atom moved.", "Coordinates of k are in the reciprocal axes of the conventional cell.", "The remaining notes are on the crystal's structure and ground state.", "With spin–orbit coupling a gap in r²SCAN is usually too narrow, so it needn't be nearer the real one than the gap without."], "caution": "The crystal's structure or ground state is in some doubt; see the notes after the results.", "structure": {"cell": {"a": 3.599, "c": 17.493}, "sites": [["Au", "3a", 0, 0, 0], ["Ge", "3a", 0, 0, 0.1384], ["P", "3a", 0, 0, 0.8667]], "relaxed_in": "r²SCAN", "starting_structure": "a guess, made by putting other elements into another crystal's structure, and relaxing or resizing it with learned potentials"}, "values": {"r²SCAN_gap_without_the_coupling_eV": 0.97, "r²SCAN_gap_with_the_coupling_eV": 0.82, "valence_top_at": "Γ", "conduction_bottom_at": "near k = (0, 0.43, 0.35)", "valence_spin_splitting_meV": 0, "valence_spin_splitting_coefficient_α_eV_Å": "under 0.05", "conduction_spin_splitting_meV": 5}, "ground_state": {"method": "r²SCAN", "program": "dft", "energy_above_hull_meV_per_atom": 52, "magnetic_order": "none"}, "notes_on_the_results": {"notes": ["Without the coupling, neither edge is a threefold level that lies clear of the other bands, so no split-off energy is given.", "Spins at the valence edge: the band's two branches lie within 1 meV of each other. Near Γ they have no splitting that is linear in k, or one with a coefficient under 0.05 eV Å. The fit gives about 0.029, which is too small to be resolved here.", "Spins at the conduction edge: the band's two branches lie 5.1 meV apart. The edge is a valley away from the k-points at which time reversal makes them meet, so it has no linear coefficient.", "The remaining notes are on the crystal's structure and ground state.", "The crystal lies 52 meV per atom above another structure of this formula, one from our own calculations in space group Cc.", "At its size, the gap in r²SCAN is typically 20 to 40% too narrow, by our tests, and can be under half the real one."]}, "run_times": {"this_property": ["r²SCAN+SOC single point with band energies (3 atoms, 196 k-points, with a search for the band edges over many further k-points): 13 s on 4 vCPUs (AMD EPYC)."]}}